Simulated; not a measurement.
{"formula": "Sc7V9O24", "space_group": "P1", "property": "surface energy and band edges", "of": {"face": "(1 1 -3)", "terminations": ["3 O, with 6 O at 0.32 Å beneath it as cut", "3 O, with 4 O at 0.22 Å beneath it as cut"]}, "method": {"name": "r²SCAN+U (U = 1 eV on V) on a slab", "program": "dft"}, "notes": ["The cut breaks 8.2 V–O (1.98 to 2.14 Å) and 6.9 Sc–O (2.04 to 2.17 Å) bonds per nm², for the two new faces together.", "The slab's two sides differ, so its energy and stress are their means, and any pair of numbers is in the order of the terminations.", "In the slab's middle, the orbitals that have a U started from the crystal's own filling. Near its faces they went on from a thinner slab's, which had started from that too. The free atoms were slightly shaken. The outer ions' other fillings weren't searched, and one may lie lower.", "The slab is bare and stoichiometric. A learned potential (PET-OMat) chose its cut and starting positions, from which r²SCAN+U relaxed it, with its middle held.", "The remaining notes are on the crystal's structure and ground state.", "In our tests on oxides, the gap in r²SCAN with a U missed measured ones by 0.5 eV on average, and was about as often too wide as too narrow.", "r²SCAN+U can choose the wrong magnetic order, or give one to a crystal that really has none."], "caution": "Some of these results are doubtful; see the notes after them.", "structure": {"cell": {"a": 8.275, "b": 8.294, "c": 8.337, "alpha": 109.56, "beta": 109.8, "gamma": 108.78}, "sites": [["Sc", "1a", 0, 0, 0], ["Sc", "1a", 0.0405, 0.2144, 0.7518], ["Sc", "1a", 0.2498, 0.4637, 0.2855], ["Sc", "1a", 0.4938, 0.9976, 0.4994], ["Sc", "1a", 0.5287, 0.7836, 0.8189], ["Sc", "1a", 0.7466, 0.9583, 0.2851], ["Sc", "1a", 0.8196, 0.533, 0.7856], ["V", "1a", 0.0342, 0.7137, 0.2557], ["V", "1a", 0.0669, 0.4973, 0.5665], ["V", "1a", 0.2821, 0.7479, 0.0345], ["V", "1a", 0.286, 0.2492, 0.5353], ["V", "1a", 0.3151, 0.0295, 0.7827], ["V", "1a", 0.5314, 0.2784, 0.3124], ["V", "1a", 0.5671, 0.4929, 0.0681], ["V", "1a", 0.7802, 0.2508, 0.0401], ["V", "1a", 0.7881, 0.7426, 0.5316], ["O", "1a", 0.0099, 0.2604, -0.0016], ["O", "1a", 0.0136, 0.4954, 0.3151], ["O", "1a", 0.0157, 0.2185, 0.4906], ["O", "1a", 0.064, 0.9766, 0.7762], ["O", "1a", 0.0581, 0.4851, 0.8125], ["O", "1a", 0.0618, 0.7933, 0.0564], ["O", "1a", 0.2301, 0.9808, 0.5028], ["O", "1a", 0.2586, 0.2031, 0.2612], ["O", "1a", 0.2629, 0.7759, 0.787], ["O", "1a", 0.292, 0.7134, 0.2711], ["O", "1a", 0.3293, 0.5119, 0.5714], ["O", "1a", 0.3299, 0.2937, 0.8127], ["O", "1a", 0.5035, 0.6965, 0.0257], ["O", "1a", 0.5145, 0.0184, 0.2575], ["O", "1a", 0.5168, 0.5177, 0.2905], ["O", "1a", 0.5547, 0.0158, 0.7649], ["O", "1a", 0.5498, 0.287, 0.5774], ["O", "1a", 0.5456, 0.2291, 0.0674], ["O", "1a", 0.7396, 0.7394, 0.7533], ["O", "1a", 0.7491, 0.9756, 0.5454], ["O", "1a", 0.7744, 0.4727, -0.0041], ["O", "1a", 0.7922, 0.0247, 0.082], ["O", "1a", 0.8149, 0.505, 0.5158], ["O", "1a", 0.8297, 0.7479, 0.3082]], "relaxed_in": "r²SCAN+U (U = 1 eV on V)", "starting_structure": "a calculated one from the Materials Project", "slab": {"atoms": 240, "thickness_A": 16.7, "surface_cell": {"a": 13.47, "b": 13.57, "gamma": 119.5}}}, "values": {"mean_surface_energy_J_per_m2": null, "ionisation_energy_eV": null, "electron_affinity_eV": null}, "ground_state": {"method": "r²SCAN+U", "program": "dft", "energy_above_hull_meV_per_atom": 13, "magnetic_order": "ferromagnetic", "kind_of_order_is_decided_in_this_method": false}, "notes_on_the_results": {"notes": ["The slab, or the cell that it's set against, may not have kept the crystal's state of spins and orbitals. So its figures are unreliable, and none is given as a value.", "The remaining notes are on the crystal's structure and ground state.", "The magnetic order is undecided, since the lowest states are too close to rank with confidence.", "The gap depends on the order: in r²SCAN+U and on the same k-points, another state, with opposed spins and no net moment, has a gap that is 0.09 eV wider."], "on_the_method": {"known_error": "None applies, since it gives no value."}}, "run_times": {"this_property": ["The learned potential PET-OMat, first guess at the structure, which DFT may not use (40 atoms): 9 s on 4 vCPUs (AMD EPYC).", "The learned potential PET-OMat, screening and relaxations of candidate slabs, 5 runs: from 63 s (at most 96 atoms, 1 face) to 8.2 min (at most 200 atoms, 10 faces) on 16 vCPUs, summing to 15 min.", "r²SCAN+U single point, 23 runs (spin-polarised): from 38 s (80 atoms, 4 k-points, cell with vacuum) to 27 min (120 atoms, 9 k-points, cell with vacuum) on 16 vCPUs, summing to 2.5 h.", "r²SCAN+U single point, 3 runs (spin-polarised, cell with vacuum): from 31 min (240 atoms, 9 k-points) to 2.9 h (240 atoms, 20 k-points) on 32 vCPUs (Intel Xeon), summing to 4.1 h.", "r²SCAN+U relaxation in a fixed cell, 10 runs (spin-polarised): from 2.3 min (40 atoms, 36 k-points, 5 steps) to 27 min (160 atoms, 4 k-points, cell with vacuum, 7 steps) on 16 vCPUs, summing to 81 min.", "r²SCAN+U relaxation in a fixed cell (240 atoms, 4 k-points, spin-polarised, cell with vacuum, 11 steps): 32 min on 32 vCPUs (Intel Xeon).", "r²SCAN+U single point with band energies (240 atoms, 9 k-points, bands at 14 k-points, spin-polarised, cell with vacuum): 33 min on 32 vCPUs (Intel Xeon).", "r²SCAN+U single point with band energies, 3 runs (spin-polarised): from 57 s (40 atoms, 3×3×3 k-mesh, bands at 1 k-point) to 24 min (120 atoms, 16 k-points, bands at 20 k-points, cell with vacuum) on 16 vCPUs (Intel Xeon), summing to 37 min.", "HSE06 single point with band energies (40 atoms, 3×3×3 k-mesh, bands at 3 k-points, spin-polarised): 5.0 min on 32 vCPUs (AMD EPYC).", "HSE06 single point, with its SCF unconverged, 2 runs (80 atoms, 4 k-points, spin-polarised, cell with vacuum): 18 to 21 min each on 32 vCPUs (Intel Xeon).", "HSE06 single point, 2 runs (80 atoms, 4 k-points, spin-polarised, cell with vacuum): 3.2 to 4.6 h each on 32 vCPUs (Intel Xeon).", "Together these used 515 vCPU-hours.", "These runs were for 7 cuts of its faces together."]}}